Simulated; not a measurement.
{"formula": "CaFe2O2(AsO4)2", "space_group": "C2/m", "property": "orbital make-up of the electronic states", "method": {"name": "r²SCAN+U (U = 2.5 eV on Fe), with Löwdin's projections of the states", "program": "our DFT code", "known_error": "In our tests on eleven compounds of Cr to Ni, VASP's U, which acts on other orbitals than our DFT code's, gave the d states 1 to 9 points more of the valence edge, in one made the lowest empty state another band's, and moved the d states' centre up by up to 0.4 eV and the anion's p down by up to 0.6 in the five where those were compared, while another choice of orbitals often changes a share by 10 to 60% of itself."}, "notes": ["Our DFT code projects the states on free atoms' orbitals, made orthogonal by Löwdin's method, and our own script averages over energy, so counts and shares are approximate.", "A shell's centre is the mean energy of the middle 80% of its filled states, over all its element's atoms, and its marks are the means around their 10% and 90% points. Its count includes its share of the bonds, so a formally empty shell has one too.", "What a shell has below the lowest energy that is counted, as in the 2s bands of N, O and F, is left out, so its count can be short.", "Energies are from the valence-band top, and states are counted down to −12 eV, or −17 for As 4s. A shell may have gaps between its marks, so its centre is a mean and needn't be a level. Weight in a distant band can pull a mark far out, and the centre too.", "The U lowers the filled states of the shell that it acts on and raises the empty ones, so these figures depend on its size.", "The shares of the highest filled and the lowest empty state are means over any states that are degenerate with them. Those within 0.3 eV can differ, since a flatter band nearby can outweigh that state.", "The rest of the states lies in shells that aren't named, such as most elements' outer s, or in no orbital, as between the atoms. Most metals' empty p shells aren't projected on, so their neighbours' counts and shares take in part of that weight.", "The empty d shell of Ca is projected on for the shares, and not for the counts.", "The d shell of Ca is wide enough to take in part of the neighbours' states, so its weight in the filled states can be too high.", "The remaining notes are on the crystal's structure and ground state.", "In our tests on oxides, the gap in r²SCAN with a U missed measured ones by 0.5 eV on average, and was about as often too wide as too narrow.", "r²SCAN+U can choose the wrong magnetic order, or give one to a crystal that really has none."], "caution": "The crystal's structure or ground state is in some doubt; see the notes after the results.", "structure": {"cell": {"a": 8.846, "b": 5.886, "c": 7.706, "beta": 113.95}, "sites": [["Ca", "2a", 0, 0, 0], ["Fe", "4f", 0.25, 0.25, 0.5], ["As", "4i", 0.4236, 0, 0.2161], ["O", "4i", 0.1719, 0, 0.5724], ["O", "4i", 0.2721, 0, 0.0043], ["O", "4i", 0.3347, 0, 0.3792], ["O", "8j", 0.0461, 0.2651, 0.2597]], "relaxed_in": "r²SCAN+U (U = 2.5 eV on Fe)", "starting_structure": "a calculated one from the Alexandria database"}, "values": {"filled_shells": {"Fe 3d": {"electrons_per_atom": 5.6, "centre_eV": -5.7, "lower_mark_eV": -7.2, "upper_mark_eV": -2.1}, "As 4s": {"electrons_per_atom": 0.5, "centre_eV": -8.72, "lower_mark_eV": -9.2, "upper_mark_eV": -5.8}, "As 4p": {"electrons_per_atom": 1.2, "centre_eV": -4.87, "lower_mark_eV": -6.7, "upper_mark_eV": -2.2}, "O 2p": {"electrons_per_atom": 5.0, "centre_eV": -2.69, "lower_mark_eV": -6.2, "upper_mark_eV": -0.6}}, "shares_within_0.3_eV_of_the_valence_band_top_percent": {"O 2p": 93, "Fe 3d": 4, "As 4p": 1, "the rest": 2}, "shares_within_0.3_eV_of_the_conduction_band_bottom_percent": {"O 2p": 66, "Fe 3d": 27, "As 4p": 1, "the rest": 5}, "shares_of_the_highest_filled_state_percent": {"O 2p": 94, "Fe 3d": 4, "the rest": 1}, "shares_of_the_lowest_empty_state_percent": {"O 2p": 66, "Fe 3d": 28, "As 4p": 1, "the rest": 5}}, "ground_state": {"method": "r²SCAN+U", "program": "our DFT code", "energy_above_hull_meV_per_atom": 156, "magnetic_order": "antiferromagnetic"}, "notes_on_the_results": {"notes": ["The remaining notes are on the crystal's structure and ground state.", "Another structure of this formula, one from the Materials Project in space group Cccm, lies 18 meV per atom below the crystal.", "The electrons with a U may settle in several states, and this is the lowest that a search found in this cell."]}, "run_times": {"this_property": ["Our DFT code, r²SCAN+U single point with density of states, 2 runs (30 atoms, 144 k-points, 700-point k-mesh for the density of states, spin-polarised): 4.1 to 8.6 min each on 16 vCPUs (AMD EPYC).", "Of these, the runs added for the analysis of the shells (methods run: r²SCAN+U) used 2.3 vCPU-hours.", "Of these, the runs added for the analysis of the band edges (methods run: r²SCAN+U) used 65 vCPU-minutes.", "A calculation may also rest on runs that weren't added for it."]}}